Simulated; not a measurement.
{"formula": "WO3", "space_group": "P2_1/c", "property": "the band gap as a Kohn–Sham gap plus an explicit derivative discontinuity", "method": {"name": "the GLLB-SC potential, starting from the crystal as relaxed in r²SCAN", "program": "GPAW 26.7.0", "run_in": "GLLB-SC", "in_general": "Kuisma and colleagues' potential (2010) models exact exchange, and jumps when an electron is added. It runs self-consistently on the ground state's structure, in any antiferromagnetic order, without spin–orbit coupling. Against measured gaps (Tran and Blaha's list, 2017), at measured cells, ours err by 0.35 eV without bias for 29 common s–p semiconductors. They average 0.8 eV too high for 19 wide-gap insulators, and 0.9 too low for four copper(I) compounds. GPAW gives the levels and the discontinuity, and our own scripts find the band edges. Any check in JDFTx uses pseudopotentials from an atomic solver of our own, since it can't read GPAW's files."}, "structure": {"cell": {"a": 7.341, "b": 7.554, "c": 10.603, "beta": 133.12}, "sites": [["W", "4e", 0.0331, 0.0301, 0.2807], ["W", "4e", 0.4688, 0.5255, 0.7168], ["O", "4e", 0.0229, 0.2406, 0.7353], ["O", "4e", 0.2134, 0.0106, 0.9951], ["O", "4e", 0.2238, 0.0355, 0.5055], ["O", "4e", 0.2787, 0.5339, 0.2787], ["O", "4e", 0.2801, 0.5336, 0.7807], ["O", "4e", 0.5026, 0.7405, 0.2206]], "relaxed_in": "r²SCAN", "starting_structure": "a measured one from the Crystallography Open Database"}, "values": {"band_gap_in_GLLB-SC_in_eV": 3.42, "excess_of_the_least_direct_gap_over_the_band_gap_in_GLLB-SC_in_eV": 0}, "notes_on_the_results": {"notes": ["Band gap in GLLB-SC, by GPAW, on the structure that r²SCAN gave: 3.42 eV, direct, at Γ.", "The Kohn–Sham levels lie 2.66 eV apart, and the derivative discontinuity raises the empty ones by 0.76 eV.", "Band gap in r²SCAN itself, by our DFT code in the ground state: 2.04 eV, direct, at Γ."]}, "run_times": {"this_calculation": ["GPAW, GLLB-SC ground state and band-edge search (32 atoms, 3×3×3 k-mesh): 23 min on 16 vCPUs (AMD EPYC)."]}}